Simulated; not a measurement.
{"material": "amorphous Al₅₈B₂₈P₁₄ oxide", "family": "silicate glasses and oxynitrides", "design": {"base": "Al", "second": "P", "second_percent": 14, "third": "B", "third_percent": 28, "fourth": null, "fourth_percent": 0, "nitrogen": 0}, "nominal_atomic_percent": {"Al": 21.97, "B": 10.61, "O": 62.12, "P": 5.3}, "method": "One cell of this glass, which learned potentials quenched from the melt and DFT then relaxed. One cell's values scatter about the glass's. Springs kept the hot anions from pairing. So fast a quench leaves more disorder than a real glass has, and the composition may really crystallise or unmix. VASP then calculated the cells in r²SCAN+rVV10 at one k-point, without spin. A cell counts as relaxed if no force is over 0.15 eV/Å. A learned potential proposes how the ions follow a strain or a field, and directions in which it slides are pinned. That can leave one cell's modulus a fifth too high. The moduli are Voigt's averages, an upper bound. Neighbours are counted within 1.32 times the cation's usual distance to its three nearest anions, and their means are over the cations. The mean bond length averages each kind of bond's median. The formation energy is from the elements' crystals and molecules, whose runs had their own cutoff and k-meshes, with no correction. The electrons' responses are plain r²SCAN's. The spectrum is of independent electrons on a finer mesh, with the empty bands raised by HSE06's shift. Tauc's line is fitted where α is 30,000 to 200,000 per cm, and no gap is given where it ends well below the cells' lowest transitions. The index is at 633 nm, from ε∞ in a finite field, with that spectrum's dispersion.", "check_against_measurements": {"summary": "Against measurements on dense films and bulk glasses of oxides and oxynitrides, this method's mean error, and its root-mean-square error in a change, were: density 1% low and 5% (45 cases); Young's modulus 18% low and 21% (29 cases); index 1% high and 3% (34 cases); dielectric constant κ 3% low and 37% (76 cases); Tauc gap 13% low and 23% (31 cases, and 1 with no value). Over amorphous materials of all sorts, they were 1% high and 2% for 50 bond lengths, and 1% high and 13% for 53 coordination numbers. No formation energy or thermal conductivity was compared.", "properties": {"density": {"bar": "met", "least_change_taken_as_resolved": "12%"}, "Young's modulus": {"bar": "missed, with an error in a change of 21% (23% among films), against a bar of 11% and 64% for predicting no change", "least_change_taken_as_resolved": "26%"}, "refractive index": {"bar": "missed, with an error in a change of 4.1% among films, against a bar of 3.5% and 19% for predicting no change", "least_change_taken_as_resolved": "7%"}, "dielectric constant κ": {"bar": "missed, with an error in a change of 37% (45% among films), against a bar of 15% and 90% for predicting no change", "least_change_taken_as_resolved": "45%"}, "Tauc gap": {"bar": "missed, with an error in a change of 23%, against a bar of 9% and 39% for predicting no change", "least_change_taken_as_resolved": "26%"}, "mean bond length": {"bar": "missed, with an error in a change of 2.7% among films, against a bar of 2% and 22% for predicting no change", "least_change_taken_as_resolved": "4%"}, "mean coordination number": {"bar": "missed, with an error in a change of 13% (15% among films), against a bar of 10% and 69% for predicting no change", "least_change_taken_as_resolved": "17%"}}}, "atoms_in_the_cell": {"Al": 22, "B": 11, "O": 62, "P": 5}, "density_g_per_cm3": 2.637, "mean_coordination": 4.0, "mean_bond_length_angstrom": 1.667, "formation_energy_ev_per_atom": -2.917, "failures": ["It gave no elastic constants. They came out unstable, which this method's noise can cause."], "structure_from_the_learned_potential": {"cubic_cell_side_angstrom": 10.529, "positions_angstrom": {"Al": [[1.563, 2.295, 7.447], [7.211, 0.707, 6.583], [7.637, 3.528, 7.506], [2.411, 6.706, 3.55], [3.408, 6.411, 6.406], [4.879, 7.666, 4.401], [5.688, 9.307, 2.204], [4.995, 4.514, 3.601], [2.309, 7.315, 9.243], [7.664, 8.999, 5.052], [7.725, 7.034, 9.112], [7.544, 6.261, 3.562], [2.488, 8.853, 6.321], [9.423, 1.628, 8.766], [3.857, 8.038, 0.738], [9.83, 5.526, 7.186], [3.947, 0.644, 0.164], [3.578, 2.603, 5.011], [5.143, 5.698, 9.156], [10.287, 0.158, 6.121], [2.057, 3.744, 2.239], [8.031, 3.686, 4.951]], "B": [[10.331, 5.919, 9.778], [0.599, 6.126, 1.424], [1.623, 4.384, 6.031], [4.953, 4.284, 6.939], [7.918, 9.995, 9.384], [6.281, 7.256, 6.827], [8.069, 10.084, 1.294], [1.563, 8.429, 1.404], [6.564, 6.762, 1.1], [10.452, 10.271, 1.909], [5.108, 10.524, 4.579]], "O": [[1.001, 9.579, 6.373], [5.655, 0.935, 7.448], [6.66, 7.733, 4.04], [6.029, 4.078, 7.694], [4.346, 1.09, 4.633], [4.488, 9.751, 1.007], [2.249, 5.428, 5.438], [4.057, 5.171, 7.574], [3.922, 6.82, 9.891], [2.658, 7.556, 7.539], [5.587, 4.037, 1.973], [2.76, 7.861, 2.166], [1.493, 5.491, 2.308], [8.137, 0.417, 8.379], [3.123, 7.774, 5.03], [1.63, 2.805, 9.108], [10.467, 1.267, 10.12], [0.528, 7.463, 1.333], [9.058, 2.783, 3.849], [7.243, 9.997, 2.367], [6.784, 4.738, 4.163], [4.046, 10.519, 9.065], [5.157, 7.004, 6.071], [2.305, 1.145, 0.34], [10.258, 5.484, 0.527], [10.185, 1.058, 2.396], [2.219, 8.541, 0.003], [9.365, 9.679, 1.351], [6.576, 6.413, 10.307], [1.132, 9.696, 1.941], [0.957, 3.009, 3.442], [7.55, 10.493, 0.085], [9.184, 5.996, 8.871], [0.23, 1.124, 4.763], [4.776, 9.419, 3.74], [9.203, 8.422, 4.361], [3.962, 9.775, 6.69], [2.079, 3.074, 5.894], [10.118, 6.948, 6.223], [7.29, 8.049, 6.513], [5.526, 7.626, 1.509], [7.528, 2.392, 6.125], [0.919, 3.108, 0.963], [3.293, 3.911, 0.966], [8.484, 4.674, 6.421], [8.595, 10.323, 5.923], [5.211, 4.188, 10.032], [4.259, 6.148, 3.612], [6.341, 10.353, 5.176], [3.461, 3.516, 3.505], [4.93, 2.004, 0.642], [6.343, 6.628, 8.047], [0.641, 4.414, 6.965], [4.736, 3.813, 5.664], [7.57, 6.397, 1.863], [8.098, 8.682, 9.207], [3.221, 1.534, 7.272], [9.191, 5.971, 4.121], [0.819, 7.3, 4.072], [0.931, 6.277, 9.153], [8.669, 3.144, 8.775], [0.03, 1.414, 7.388]], "P": [[4.237, 0.431, 7.626], [10.371, 2.008, 3.606], [1.204, 2.102, 10.417], [10.003, 7.172, 4.703], [4.752, 3.532, 0.786]]}}, "structure_relaxed_by_dft": {"cubic_cell_side_angstrom": 10.54, "positions_angstrom": {"Al": [[1.572, 2.272, 7.475], [7.214, 0.711, 6.588], [7.645, 3.534, 7.506], [2.417, 6.719, 3.548], [3.41, 6.416, 6.411], [4.884, 7.669, 4.41], [5.68, 9.311, 2.221], [5.006, 4.527, 3.586], [2.319, 7.317, 9.242], [7.675, 9.012, 5.062], [7.738, 7.035, 9.121], [7.553, 6.268, 3.562], [2.492, 8.861, 6.323], [9.43, 1.625, 8.773], [3.858, 8.053, 0.732], [9.834, 5.526, 7.173], [3.963, 0.633, 0.155], [3.591, 2.618, 4.988], [5.158, 5.706, 9.157], [10.297, 0.157, 6.126], [2.061, 3.755, 2.246], [8.033, 3.691, 4.947]], "B": [[10.356, 5.912, 9.782], [0.595, 6.13, 1.431], [1.635, 4.37, 6.032], [4.96, 4.287, 6.943], [7.909, 10.013, 9.4], [6.288, 7.263, 6.833], [8.071, 10.109, 1.312], [1.557, 8.441, 1.401], [6.574, 6.778, 1.093], [10.467, 10.296, 1.921], [5.103, 10.532, 4.602]], "O": [[1.001, 9.583, 6.348], [5.647, 0.952, 7.425], [6.666, 7.739, 4.052], [6.039, 4.082, 7.699], [4.335, 1.086, 4.669], [4.472, 9.768, 1.042], [2.274, 5.415, 5.443], [4.063, 5.181, 7.58], [3.94, 6.843, 9.885], [2.65, 7.562, 7.538], [5.586, 4.049, 1.958], [2.758, 7.863, 2.162], [1.497, 5.499, 2.315], [8.127, 0.426, 8.388], [3.124, 7.775, 5.038], [1.56, 2.863, 9.115], [10.462, 1.279, 10.14], [0.518, 7.47, 1.335], [9.073, 2.805, 3.848], [7.232, 10.015, 2.378], [6.789, 4.743, 4.153], [4.179, 10.46, 9.102], [5.156, 7.014, 6.079], [2.315, 1.137, 0.234], [10.275, 5.479, 0.526], [10.21, 1.074, 2.417], [2.216, 8.541, 10.535], [9.37, 9.709, 1.38], [6.588, 6.407, 10.313], [1.139, 9.718, 1.937], [0.963, 3.028, 3.463], [7.568, 10.525, 0.094], [9.211, 6.012, 8.865], [0.215, 1.15, 4.785], [4.768, 9.422, 3.762], [9.218, 8.437, 4.373], [3.968, 9.774, 6.711], [2.126, 3.055, 5.936], [10.129, 6.95, 6.218], [7.294, 8.063, 6.52], [5.528, 7.642, 1.5], [7.536, 2.398, 6.123], [0.946, 3.073, 0.99], [3.293, 3.931, 0.964], [8.477, 4.685, 6.414], [8.602, 10.338, 5.933], [5.205, 4.195, 10.032], [4.265, 6.157, 3.61], [6.345, 10.359, 5.188], [3.474, 3.526, 3.493], [4.915, 2.017, 0.637], [6.357, 6.627, 8.051], [0.62, 4.406, 6.929], [4.748, 3.814, 5.663], [7.58, 6.426, 1.866], [8.06, 8.693, 9.23], [3.189, 1.473, 7.412], [9.202, 5.989, 4.113], [0.822, 7.296, 4.076], [0.956, 6.26, 9.169], [8.689, 3.151, 8.766], [0.034, 1.393, 7.407]], "P": [[4.256, 0.403, 7.665], [10.385, 2.029, 3.621], [1.197, 2.108, 10.413], [10.016, 7.184, 4.701], [4.747, 3.543, 0.775]]}}, "run_times": ["melt and quench on the learned potential PET-MAD-S 1.6 (with VASP's single points, to correct its pressure), 6 runs (100 to 101 atoms): 2,399 to 7,312 s each on 4 vCPUs (AMD EPYC, Intel Xeon).", "r²SCAN+rVV10 relaxation in VASP, 6 runs (100 to 101 atoms): 185 to 355 s each on 16 vCPUs (AMD EPYC, Intel Xeon).", "r²SCAN response to a field in VASP, 4 runs (100 to 101 atoms): 563 to 1,206 s each on 16 vCPUs (AMD EPYC, Intel Xeon).", "r²SCAN response to a field in VASP (again, by damped steps, as the Born charges had missed their sum rule) (100 atoms): 1,402 s on 16 vCPUs (Intel Xeon).", "r²SCAN+rVV10 force constants in VASP, 4 runs (100 to 101 atoms): 423 to 551 s each on 16 vCPUs (AMD EPYC, Intel Xeon).", "r²SCAN+rVV10 elastic constants in VASP, 5 runs (100 to 101 atoms): 649 to 1,069 s each on 16 vCPUs (AMD EPYC, Intel Xeon).", "HSE06 levels in VASP, 4 runs (100 to 101 atoms): 126 to 149 s each on 16 vCPUs (AMD EPYC).", "r²SCAN optical spectrum in VASP, 4 runs (100 to 101 atoms): 289 to 556 s each on 16 vCPUs (AMD EPYC, Intel Xeon).", "r²SCAN+rVV10 elastic constants in VASP, with no result: 541 s on 16 vCPUs (Intel Xeon)."]}